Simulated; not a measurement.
{"material": "amorphous Sn₀.₈Si₀.₂O₂ on GaN", "family": "amorphous insulators on GaN and silicon carbide", "design": {"channel": "GaN", "host": "Sn", "guest": "Si", "share": 0.2, "nitrogen": 0}, "what": "one cell of amorphous Sn₀.₈Si₀.₂O₂", "formula": "Sn28O70Si7", "method": "Quenched from the melt with the learned potential PET-MAD, which also gave the vibrations, and relaxed with its cell in r²SCAN (our DFT code). The gap with vibrations is from one snapshot, so its difference from the gap at rest is noisy. A gap is at Γ. It passes over one filled level for every 20 anions, and up to as many empty ones that are spread over fewer than ten atoms. The optical permittivity is from r²SCAN in VASP.", "check_against_measurements": {"summary": "Barriers for holes were compared with 18 photoemission values from three groups, mostly of simple oxides on GaN. A change of insulator within one group's values was 0.63 eV off, against 1.03 eV for predicting no change, but among the metal oxides alone it was hardly better than predicting no change. Barriers for electrons failed the same check (1.6 eV off, no better than no change), and oxynitrides, the interface's own dipole and the other properties are unchecked.", "properties": {"barrier for holes": {"bar": "missed, with an error in a change of 0.63 eV, where 0.5 was allowed and predicting no change gives 1.03", "least_change_taken_as_resolved": "0.65 eV"}}, "failed": {"barrier for electrons": "an error in a change of 1.63 eV, against a bar of 0.50 and 1.60 for predicting no change"}}, "known_limit": "Against 12 measured cases on GaN and SiC, ten of this method's conduction edges were within about 0.8 eV, as often high as low. MgO's was about 3 eV too low, and that of an oxide of Al and Ti 1.5 eV too high. So a change in the barrier for electrons between insulators was no better than predicting none.", "caveats": ["By our own rule, a cell is partly crystallised if its cations' strongest Bragg peak is over half a perfect crystal's. Glassy ones have 0.15 to 0.4 of it, and some lie between.", "The hybrid's gaps of these glasses can miss those of real films by about 2 eV either way. Silica's is 9.9 eV against a measured 8.9 (Afanas'ev and Stesmans, 2000), and MgO's barriers on GaN are 2.3 eV for holes and 0.1 for electrons, against a measured 1.2 and 2.8 (Supardan and colleagues, 2019)."], "quench_ps": 14.1, "partly_crystallised": false, "density_g_cm3": 5.158, "optical_permittivity_zz": 3.458, "gap_ev": {"r2scan": 2.07, "hse06": 3.119, "dielectric_dependent_pbe0": 4.23, "dielectric_dependent_pbe0_with_vibrations": 3.954}, "cations": {"Si": {"anions_around": 4.0, "median_bond_angstrom": 1.64}, "Sn": {"anions_around": 5.571, "median_bond_angstrom": 2.058}}, "largest_force_left_ev_angstrom": 0.023, "structure_from_learned_potential": {"lattice_angstrom": [[11.582, 0.0, 0.0], [0.0, 11.582, 0.0], [0.0, 0.0, 11.582]], "sites_fractional": [["Si", 0.6986, 0.109, 0.8747], ["O", 0.17, 0.2058, 0.7371], ["O", 0.4879, 0.4284, 0.1269], ["Sn", 0.7212, 0.8187, 0.5415], ["O", 0.8489, 0.8183, 0.6801], ["O", 0.3256, 0.8755, 0.119], ["O", 0.9559, 0.8031, 0.9001], ["O", 0.0521, 0.963, 0.0527], ["O", 0.8058, 0.0189, 0.8622], ["O", 0.4475, 0.2853, 0.4197], ["O", 0.1544, 0.5214, 0.1009], ["O", 0.6357, 0.419, 0.5717], ["O", 0.3576, 0.5833, 0.8831], ["O", 0.3647, 0.2387, 0.6187], ["Sn", 0.0685, 0.7001, 0.36], ["Si", 0.6769, 0.5866, 0.9545], ["Sn", 0.4502, 0.4428, 0.9097], ["O", 0.0985, 0.8718, 0.7217], ["Si", 0.2692, 0.5122, 0.4912], ["Sn", 0.3176, 0.1489, 0.4755], ["O", 0.9497, 0.0914, 0.2452], ["Sn", 0.2637, 0.3491, 0.7336], ["Sn", 0.8582, 0.9433, 0.2877], ["O", 0.2084, 0.4326, 0.591], ["O", 0.0404, 0.7951, 0.4946], ["O", 0.3391, 0.7993, 0.9159], ["O", 0.5295, 0.862, 0.2022], ["Sn", 0.2134, 0.0102, 0.7124], ["O", 0.4243, 0.4078, 0.7391], ["O", 0.3549, 0.6411, 0.1074], ["O", 0.2186, 0.0228, 0.8846], ["O", 0.5627, 0.4998, 0.3339], ["Sn", 0.644, 0.966, 0.1071], ["Sn", 0.5226, 0.9154, 0.7582], ["O", 0.6622, 0.3017, 0.1816], ["Sn", 0.9288, 0.9247, 0.7874], ["O", 0.4033, 0.023, 0.3965], ["O", 0.7024, 0.6616, 0.632], ["O", 0.8711, 0.2148, 0.0617], ["Sn", 0.1233, 0.7279, 0.6285], ["Si", 0.3631, 0.7028, 0.8111], ["O", 0.7937, 0.2657, 0.3953], ["Si", 0.0474, 0.1912, 0.8037], ["Sn", 0.6691, 0.5605, 0.4829], ["Sn", 0.4626, 0.7669, 0.0621], ["Sn", 0.8081, 0.215, 0.2342], ["O", 0.9978, 0.6183, 0.686], ["Sn", 0.5289, 0.2359, 0.0916], ["O", 0.9486, 0.2866, 0.7807], ["O", 0.1979, 0.0551, 0.551], ["Sn", 0.993, 0.4398, 0.6875], ["Sn", 0.9008, 0.4, 0.4105], ["Sn", 0.4793, 0.3666, 0.5758], ["Sn", 0.9444, 0.5026, 0.1676], ["O", 0.515, 0.288, 0.936], ["O", 0.191, 0.6309, 0.4913], ["O", 0.8362, 0.5282, 0.4994], ["O", 0.1406, 0.2615, 0.1361], ["O", 0.0078, 0.5444, 0.3262], ["O", 0.1981, 0.6951, 0.2544], ["O", 0.14, 0.7435, 0.0435], ["O", 0.8218, 0.9197, 0.4475], ["O", 0.2458, 0.0729, 0.185], ["O", 0.7308, 0.2426, 0.8444], ["O", 0.8053, 0.8853, 0.125], ["O", 0.6599, 0.7163, 0.4161], ["O", 0.2158, 0.2226, 0.3572], ["O", 0.3732, 0.9611, 0.6961], ["Sn", 0.4165, 0.4073, 0.2979], ["O", 0.7535, 0.6836, 0.8942], ["O", 0.7232, 0.055, 0.2438], ["O", 0.2689, 0.4681, 0.3553], ["O", 0.6171, 0.921, 0.6189], ["O", 0.9967, 0.3545, 0.5447], ["O", 0.015, 0.0669, 0.7544], ["O", 0.7913, 0.5111, 0.2581], ["O", 0.365, 0.27, 0.1923], ["O", 0.9096, 0.6413, 0.0833], ["O", 0.607, 0.6362, 0.071], ["O", 0.7436, 0.4713, 0.0162], ["O", 0.9451, 0.3443, 0.2454], ["O", 0.8532, 0.4815, 0.7886], ["O", 0.4991, 0.0776, 0.1448], ["Sn", 0.8305, 0.6534, 0.7458], ["Sn", 0.9557, 0.8007, 0.071], ["O", 0.9723, 0.4196, 0.0084], ["O", 0.0751, 0.2086, 0.9406], ["O", 0.5659, 0.8755, 0.9731], ["O", 0.1237, 0.4325, 0.8081], ["Sn", 0.1404, 0.3858, 0.9875], ["O", 0.6645, 0.1119, 0.0138], ["Sn", 0.391, 0.9811, 0.2365], ["Sn", 0.0229, 0.1312, 0.0908], ["Sn", 0.8387, 0.3485, 0.9177], ["Si", 0.216, 0.6488, 0.1252], ["O", 0.5853, 0.0668, 0.8062], ["O", 0.4061, 0.5168, 0.5222], ["O", 0.2937, 0.3508, 0.923], ["O", 0.5912, 0.5267, 0.8658], ["Si", 0.2407, 0.2072, 0.2225], ["O", 0.9809, 0.8185, 0.2517], ["O", 0.2667, 0.6977, 0.712], ["Sn", 0.6463, 0.4866, 0.1794], ["Sn", 0.2105, 0.8964, 0.9918], ["O", 0.4898, 0.7455, 0.769]]}, "structure_after_r2scan": {"lattice_angstrom": [[11.745, -0.134, -0.44], [-0.134, 11.314, -0.136], [-0.44, -0.136, 11.261]], "sites_fractional": [["Si", 0.726, 0.0904, 0.8829], ["O", 0.144, 0.2133, 0.7165], ["O", 0.4894, 0.4189, 0.1172], ["Sn", 0.7273, 0.8118, 0.5305], ["O", 0.8377, 0.839, 0.6853], ["O", 0.3447, 0.8543, 0.1189], ["O", 0.9392, 0.7892, 0.8899], ["O", 0.0514, 0.9589, 0.0237], ["O", 0.8598, 0.0398, 0.9117], ["O", 0.4253, 0.293, 0.4305], ["O", 0.1414, 0.5237, 0.1097], ["O", 0.6147, 0.4087, 0.6018], ["O", 0.4014, 0.6338, 0.9261], ["O", 0.3509, 0.2425, 0.6359], ["Sn", 0.0821, 0.7174, 0.3712], ["Si", 0.6718, 0.581, 0.9662], ["Sn", 0.4383, 0.4449, 0.9255], ["O", 0.1107, 0.8872, 0.7454], ["Si", 0.2898, 0.5385, 0.477], ["Sn", 0.3128, 0.1502, 0.4777], ["O", 0.9515, 0.0885, 0.2203], ["Sn", 0.2328, 0.3669, 0.7171], ["Sn", 0.8696, 0.9435, 0.2845], ["O", 0.2494, 0.4274, 0.554], ["O", 0.0404, 0.8007, 0.5125], ["O", 0.3116, 0.841, 0.8792], ["O", 0.544, 0.8492, 0.2269], ["Sn", 0.2398, 0.0292, 0.731], ["O", 0.3882, 0.4442, 0.7496], ["O", 0.3501, 0.6211, 0.1373], ["O", 0.2239, 0.0592, 0.9014], ["O", 0.5707, 0.4732, 0.3401], ["Sn", 0.6453, 0.947, 0.1121], ["Sn", 0.529, 0.9125, 0.7157], ["O", 0.6618, 0.287, 0.1788], ["Sn", 0.9473, 0.9339, 0.7916], ["O", 0.4031, 0.0234, 0.4059], ["O", 0.7021, 0.6661, 0.6445], ["O", 0.8543, 0.2302, 0.0546], ["Sn", 0.12, 0.7298, 0.6515], ["Si", 0.3553, 0.7216, 0.8182], ["O", 0.8199, 0.2614, 0.3971], ["Si", 0.0154, 0.2013, 0.7625], ["Sn", 0.6637, 0.5417, 0.5088], ["Sn", 0.4697, 0.7342, 0.0826], ["Sn", 0.8186, 0.2139, 0.2304], ["O", 0.9816, 0.6373, 0.6968], ["Sn", 0.5306, 0.2171, 0.0732], ["O", 0.9151, 0.2974, 0.7449], ["O", 0.213, 0.0374, 0.5581], ["Sn", 0.9505, 0.4592, 0.6776], ["Sn", 0.9184, 0.408, 0.4076], ["Sn", 0.4508, 0.3856, 0.5932], ["Sn", 0.9587, 0.5006, 0.1682], ["O", 0.4897, 0.2752, 0.9194], ["O", 0.206, 0.6499, 0.4995], ["O", 0.8294, 0.491, 0.5319], ["O", 0.1337, 0.2355, 0.11], ["O", 0.0112, 0.5592, 0.3389], ["O", 0.2033, 0.7143, 0.2655], ["O", 0.147, 0.7492, 0.0453], ["O", 0.83, 0.9098, 0.4417], ["O", 0.2588, 0.0468, 0.1622], ["O", 0.7237, 0.2256, 0.839], ["O", 0.8126, 0.877, 0.1192], ["O", 0.6863, 0.6817, 0.4116], ["O", 0.2085, 0.1939, 0.3385], ["O", 0.4068, 0.0215, 0.7235], ["Sn", 0.4132, 0.4013, 0.2883], ["O", 0.7332, 0.6912, 0.913], ["O", 0.7319, 0.0504, 0.245], ["O", 0.2843, 0.4937, 0.3365], ["O", 0.59, 0.8962, 0.5611], ["O", 0.0303, 0.3909, 0.5473], ["O", 0.97, 0.0772, 0.7066], ["O", 0.8086, 0.4918, 0.265], ["O", 0.3563, 0.2592, 0.1827], ["O", 0.9103, 0.6426, 0.0919], ["O", 0.6138, 0.6212, 0.0934], ["O", 0.7438, 0.4656, 0.0233], ["O", 0.9683, 0.3427, 0.2468], ["O", 0.8352, 0.4987, 0.7986], ["O", 0.5058, 0.0653, 0.1472], ["Sn", 0.8276, 0.6806, 0.7767], ["Sn", 0.9678, 0.7995, 0.07], ["O", 0.9667, 0.4216, 0.9996], ["O", 0.0404, 0.2135, 0.9082], ["O", 0.5586, 0.8457, 0.9888], ["O", 0.1009, 0.4394, 0.7972], ["Sn", 0.1262, 0.3816, 0.9794], ["O", 0.6574, 0.0907, 0.0047], ["Sn", 0.4104, 0.9664, 0.2463], ["Sn", 0.989, 0.1233, 0.0497], ["Sn", 0.8243, 0.3539, 0.9073], ["Si", 0.2153, 0.6516, 0.1379], ["O", 0.6672, 0.9935, 0.7909], ["O", 0.4266, 0.5488, 0.519], ["O", 0.2781, 0.37, 0.925], ["O", 0.5821, 0.5129, 0.8746], ["Si", 0.2365, 0.1846, 0.2016], ["O", 0.001, 0.8343, 0.2548], ["O", 0.2467, 0.6565, 0.7427], ["Sn", 0.6547, 0.4697, 0.1912], ["Sn", 0.2239, 0.919, 0.0046], ["O", 0.4578, 0.7566, 0.7369]]}, "run_times": ["r²SCAN and HSE06 on the channel's crystal in our DFT code (4 atoms): 11 s on 16 vCPUs (Intel Xeon).", "melt, quench and vibrations of the glass with PET-MAD, 6 runs (105 atoms): 2,353 to 2,868 s each on 4 vCPUs (AMD EPYC).", "r²SCAN relaxation of the glass in our DFT code, 6 runs (105 atoms): 140 to 431 s each on 16 vCPUs (AMD EPYC, Intel Xeon).", "levels of the glass in our DFT code, once with HSE06 and twice with dielectric-dependent PBE0, 6 runs (105 atoms): 284 to 977 s each on 16 vCPUs (AMD EPYC, Intel Xeon).", "melt and quench of the insulator on the channel with PET-MAD, 10 runs (297 atoms): 939 to 1,932 s each on 16 vCPUs (AMD EPYC).", "r²SCAN relaxation of the stack in our DFT code, 10 runs (387 atoms): 397 to 1,516 s each on 16 vCPUs (Intel Xeon)."]}